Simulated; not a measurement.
{"formula": "Ba3Mn2O8", "space_group": "R-3m", "property": "lattice thermal conductivity", "of": {"temperature_K": 300}, "method": {"name": "the phonons' Boltzmann equation with three-phonon, four-phonon and isotope scattering but none by spins, and wave-like tunnelling between branches, on forces from r²SCAN+U", "program": "The DFT code, phono3py 4.13 and FourPhonon 1.3, with our own scripts for the force constants", "known_error": "In our test of r²SCAN near 300 K on 7 crystals with such strongly damped phonons, it was typically a factor of 1.4 from the measured value, and mostly too low. None of those was a metal or a magnet, or held hydrogen."}, "notes": ["The conductivity is a mean over directions, for the perfect lattice as it is at 0 K, whether or not that survives to this temperature.", "The force constants were fitted to the forces in 88 randomly displaced supercells, with Born charges found by perturbation theory with PBEsol+U, on the crystal as relaxed in that, with a U of 3.9 eV on Mn.", "The forces are those of the antiferromagnetic state that was calculated, at 0 K. Heat that the spins carry is left out, and so is their scattering of phonons. That scattering would lower the lattice's part, above all where the spins are disordered. In our test at 300 K, MnF₂, MnO and MnTe, and NiO and Fe₂O₃ with a U, came out at 0.7 to 1.4 times their measured conductivities, but Cr₂O₃ at 3.4 times.", "The strongest bonds set the cubic forces' share, which says little of a loosely held atom.", "The carriers' medians are weighted by the heat that each mode carries, and that of the free path needn't be the product of the other two. These medians follow whichever modes still carry the heat, so more scattering can raise them.", "Branches are counted from the lowest at each wavevector.", "The phonons' mesh has 729 wavevectors, and a listed mode's share of the heat is that of all its equivalent wavevectors together. The modes nearest Γ also stand for the longer waves that the mesh misses, so their shares, and those of the lowest frequencies, depend on the mesh. The four-phonon rates are sampled at random, so the lifetime and share of a mode that is scattered mostly that way can be far off.", "Tunnelling between branches is in the conductivity, and is left out of the shares of the heat and of the medians.", "The grains' walls are taken to scatter every phonon. The values by axis within one grain have the bulk crystal's tunnelling.", "An element's sites are numbered in the order in which the structure lists them.", "The heat capacity and the diffusivity too are the vibrations' alone.", "Wavevectors q are in the reciprocal axes of the conventional cell.", "The remaining notes are on the crystal's structure and ground state.", "In our tests on oxides, the gap in r²SCAN with a U missed measured ones by 0.5 eV on average, and was about as often too wide as too narrow.", "r²SCAN+U can choose the wrong magnetic order, or give one to a crystal that really has none."], "caution": "Some of these results are doubtful; see the notes after them.", "structure": {"cell": {"a": 5.718, "c": 21.442}, "sites": [["Ba", "3a", 0, 0, 0], ["Ba", "6c", 0, 0, 0.2069], ["Mn", "6c", 0, 0, 0.4071], ["O", "6c", 0, 0, 0.329], ["O", "18h", 0.1608, 0.8392, 0.5657]], "relaxed_in": "r²SCAN+U (U = 1.7 eV on Mn)", "starting_structure": "a measured one from the Crystallography Open Database"}, "values": {"conductivity_W_per_m_K": 0.99, "conductivity_by_axis_W_per_m_K": {"a": 0.93, "b": 0.93, "c": 1.1}, "isotopically_pure_conductivity_W_per_m_K": 0.99, "conductivity_in_100_nm_grains_W_per_m_K": 0.91, "conductivity_by_axis_within_one_100_nm_grain_W_per_m_K": {"a": 0.86, "b": 0.86, "c": 1.0}, "frequency_below_which_heat_is_carried_in_100_nm_grains_cm-1": {"50%": 69, "90%": 340}, "percent_of_heat_by_the_lowest_three_branches_in_100_nm_grains": 41, "lattice_thermal_diffusivity_mm2_per_s": 0.47, "isochoric_heat_capacity_MJ_per_m3_K": 2.12, "heat_carriers": {"median_free_path_nm": 2.8, "median_speed_km_per_s": 2.0, "median_lifetime_ps": 1.4, "percent_of_heat_capacity_that_carries_half_the_heat": 1.9}, "frequency_below_which_heat_is_carried_cm-1": {"50%": 63, "90%": 330}, "percent_of_heat_by_frequency_cm-1": {"0 to 50": 42, "50 to 100": 28, "100 to 150": 10, "150 to 200": 6, "200 to 250": 1, "250 to 300": 0, "300 to 350": 5, "350 to 400": 4, "over 400": 4}, "percent_of_heat_by_branch": {"1": 11, "2": 20, "3": 16, "4": 7, "5": 8, "6": 5, "7 to 39": 32}, "modes_that_carry_the_most_heat": [{"branch": 3, "at": "q = (1/9, 0, 0)", "equivalent_wavevectors": 6, "frequency_cm-1": 34, "speed_km_per_s": 4.4, "lifetime_ps": 7.1, "percent_of_heat": 6.9}, {"branch": 2, "at": "q = (1/9, 0, 0)", "equivalent_wavevectors": 6, "frequency_cm-1": 20, "speed_km_per_s": 2.6, "lifetime_ps": 16, "percent_of_heat": 5.6}, {"branch": 3, "at": "q = (0, 0, 1/3)", "equivalent_wavevectors": 2, "frequency_cm-1": 27, "speed_km_per_s": 5.2, "lifetime_ps": 16, "percent_of_heat": 4.6}, {"branch": 1, "at": "q = (1/9, 0, 0)", "equivalent_wavevectors": 6, "frequency_cm-1": 17, "speed_km_per_s": 2.2, "lifetime_ps": 12, "percent_of_heat": 3.0}, {"branch": 2, "at": "q = (1/9, 0, 1/3)", "equivalent_wavevectors": 6, "frequency_cm-1": 25, "speed_km_per_s": 2.6, "lifetime_ps": 9.6, "percent_of_heat": 2.7}, {"branch": 1, "at": "q = (0, 1/9, 1/3)", "equivalent_wavevectors": 6, "frequency_cm-1": 20, "speed_km_per_s": 2.0, "lifetime_ps": 11, "percent_of_heat": 1.8}, {"branch": 2, "at": "q = (0, 1/9, 1/3)", "equivalent_wavevectors": 6, "frequency_cm-1": 24, "speed_km_per_s": 2.5, "lifetime_ps": 6.6, "percent_of_heat": 1.7}, {"branch": 1, "at": "q = (0, 0, 1/3)", "equivalent_wavevectors": 2, "frequency_cm-1": 13, "speed_km_per_s": 2.6, "lifetime_ps": 23, "percent_of_heat": 1.7}], "heat_capacity_weighted_anharmonic_linewidth_percent_of_frequency": 7.2, "that_linewidth_without_four_phonon_scattering_percent": 3.6, "cubic_forces_at_classical_thermal_displacements_percent_of_harmonic": 18, "four_phonon_percent_of_heat_carrying_phonons_scattering": 38, "tunnelling_percent_of_conductivity": 32}, "ground_state": {"method": "r²SCAN+U", "program": "dft", "energy_above_hull_meV_per_atom": 0, "magnetic_order": "antiferromagnetic"}, "notes_on_the_results": {"notes": ["The conductivity would be 72% higher without four-phonon scattering, and unchanged in the relaxation-time approximation.", "Our own correction for the longest sound waves, which phono3py's mesh samples poorly, gives 8% of the conductivity.", "Tunnelling isn't calculated again for the mean values without four-phonon scattering, with one isotope of each element and in grains, but is held at 0.31 W/(m K).", "By the fitted force constants, the lowest optical mode at Γ is 43 cm⁻¹, moving the atoms mostly perpendicular to c, with 62% of its kinetic energy on Ba (58% on Ba1) and 35% on O (29% on O1); and the lowest mode of the waves that double the cell, at q = (0, 0, 3/2), is 26 cm⁻¹, moving the atoms mostly perpendicular to c, with 61% of its kinetic energy on Ba (61% on Ba1) and 37% on O (30% on O1). Under 40 cm⁻¹ the fit can be off by tens of cm⁻¹, and can hide a weak instability.", "At 300 K its phonons are strongly damped. Heat then also shifts their frequencies, which is left out, and can change the value by a third or more.", "A separate calculation of its harmonic spectrum, by frozen waves, found no imaginary mode at its own wavevectors."]}, "run_times": {"this_property": ["Drawing of randomly displaced supercells: 1 s on 4 vCPUs (AMD EPYC).", "r²SCAN+U single point, 81 runs (spin-polarised): from 22 s (39 atoms, 6 k-points) to 4.3 min (65 atoms, 2×2×2 k-mesh) on 4 vCPUs, summing to 89 min.", "r²SCAN+U single point, 6 runs (65 atoms, 2×2×2 k-mesh, spin-polarised): 4 s each on one H100 GPU, summing to 22 s.", "r²SCAN+U single point, 5 runs (spin-polarised): from 20 s (65 atoms, 6 k-points) to 99 s (65 atoms, 9 k-points) on 16 vCPUs, summing to 3.3 min.", "PBEsol+U single point, 5 runs (13 atoms, spin-polarised): from 6 s (36 k-points, light settings) to 60 s (196 k-points) on 4 vCPUs, summing to 1.9 min.", "PBEsol+U search for the lowest filling of the orbitals, 2 runs (13 atoms, 16 k-points, spin-polarised, light settings): 5 s each on 4 vCPUs.", "PBEsol+U relaxation (13 atoms, 4×4×4 k-mesh, spin-polarised, 6 steps): 24 s on 4 vCPUs (Intel Xeon 6975P-C).", "PBEsol+U single point with band energies, 3 runs (13 atoms, 196 k-points, spin-polarised): from 34 s (bands at 22 k-points) to 45 s (bands at 52 k-points) on 4 vCPUs (Intel Xeon Platinum 8488C), summing to 1.9 min.", "PBEsol+U DFPT permittivity and Born charges with their ground state (13 atoms, 108 k-points, 144-point k-mesh for the field's response in a reduced basis, 600-point k-mesh for the sum of the electric susceptibility, spin-polarised): 5.1 min on 4 vCPUs (AMD EPYC 9R45).", "phono3py and FourPhonon, phonon Boltzmann transport with three-phonon scattering and randomly sampled four-phonon processes, after a fit of force constants to given forces (13 atoms, 729 three-phonon q-points): 4.4 min on 16 vCPUs (AMD EPYC).", "Together these used 8.6 vCPU-hours and 22 s of an H100."]}}